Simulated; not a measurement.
{"formula": "Ni6Pd2Pt", "space_group": "P4_2/mnm", "property": "Bader charges", "method": {"name": "r²SCAN, with Bader's analysis of the density", "program": "our DFT code", "known_error": "In our tests on over 100 crystals, our DFT code's and VASP's mean charges of an element differed by 0.01 e in the median, and by about 0.3 e at most, in perchlorates, where our DFT code's match a calculation with all the electrons."}, "notes": ["A Bader charge is not an oxidation state: in a salt it's usually smaller, and in an alloy it also counts how the atoms share the space.", "Our own script averages the atoms' charges, and gives any maximum of the density on a bond between two like atoms of a non-metal or metalloid to those atoms.", "Electrons between the atoms, as in an electride, count as an atom's unless the density has a maximum there.", "The values leave out spin–orbit coupling.", "The remaining notes are on the crystal's structure and ground state.", "r²SCAN can give a metal moments that are too large, or that the real one lacks, and can choose the wrong order."], "values": {"mean_charges_e": {"Ni": 0.19, "Pd": -0.28, "Pt": -0.56}, "mean_basin_volumes_Å3": {"Ni": 10.7, "Pd": 14.6, "Pt": 16.8}}, "structure": {"cell": {"a": 7.679, "c": 3.734}, "sites": [["Ni", "4f", 0.3347, 0.3347, 0], ["Ni", "8i", 0.0089, 0.3422, 0], ["Pd", "4g", 0.3218, 0.6782, 0], ["Pt", "2a", 0, 0, 0]], "relaxed_in": "r²SCAN", "starting_structure": "a calculated one from the Alexandria database"}, "ground_state": {"method": "r²SCAN", "program": "our DFT code", "energy_above_hull_meV_per_atom": 45, "magnetic_order": "ferromagnetic"}, "run_times": {"this_property": ["Our DFT code, r²SCAN single point with Bader charges (18 atoms, 400 k-points, spin-polarised): 6.8 min on 32 vCPUs (Intel Xeon)."]}}